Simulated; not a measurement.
{"formula": "Mn", "space_group": "Im-3m", "property": "Bader charges", "method": {"name": "r²SCAN, with Bader's analysis of the density", "program": "our DFT code", "known_error": "In our tests on over 100 crystals, our DFT code's and VASP's mean charges of an element differed by 0.01 e in the median, and by about 0.3 e at most, in perchlorates, where our DFT code's match a calculation with all the electrons."}, "notes": ["A Bader charge is not an oxidation state: in a salt it's usually smaller, and in an alloy it also counts how the atoms share the space.", "Our own script averages the atoms' charges, and gives any maximum of the density on a bond between two like atoms of a non-metal or metalloid to those atoms.", "Electrons between the atoms, as in an electride, count as an atom's unless the density has a maximum there.", "The remaining notes are on the crystal's structure and ground state.", "r²SCAN can give a metal moments that are too large, or that the real one lacks, and can choose the wrong order.", "r²SCAN's large moments on Mn made several metals' volumes over 5% too large in our tests."], "structure": {"cell": {"a": 3.103}, "sites": [["Mn", "2a", 0, 0, 0]], "relaxed_in": "r²SCAN", "starting_structure": "a calculated one from the Alexandria database"}, "values": {"mean_charges_e": {"Mn": 0.0}, "mean_basin_volumes_Å3": {"Mn": 14.9}}, "ground_state": {"method": "r²SCAN", "program": "our DFT code", "energy_above_hull_meV_per_atom": 0, "magnetic_order": "antiferromagnetic"}, "notes_on_the_results": {"notes": ["The remaining notes are on the crystal's structure and ground state.", "The crystal's relaxation began in space group P6_3/mmc with 6 atoms in the primitive cell, and didn't keep that symmetry, though it ended within 0.03 Å of some that it had lacked."]}, "run_times": {"this_property": ["Our DFT code, r²SCAN single point with Bader charges (12 atoms, 486 k-points, spin-polarised): 30 s on 16 vCPUs (AMD EPYC)."]}}